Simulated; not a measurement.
{"formula": "CsInNbCl6", "space_group": "C2/c", "property": "effective masses", "method": {"name": "r²SCAN+rVV10 without spin–orbit coupling or phonons, as the bare bands' conductivity masses, averaged over each edge's carriers at 300 K", "program": "The DFT code and BoltzTraP2 26.3.1"}, "notes": ["A carrier's mass is the harmonic mean over directions.", "The distance to the next band is the least at one k-point, among the states within 0.1 eV of the edge.", "A density-of-states mass is that of one band with both spins which would hold as many carriers.", "Spin–orbit coupling on its heavy atoms can change the masses markedly.", "The moments are held in their order, which a real crystal may have lost at 300 K. Another order, even of nearly the same energy, can halve or double a heavy mass.", "Coordinates of k are in the reciprocal axes of the conventional cell.", "The remaining notes are on the crystal's structure and ground state.", "Without a U, the gap in r²SCAN+rVV10 of a compound with moments on an open d shell can be several times too narrow.", "r²SCAN+rVV10 can choose the wrong magnetic order, or give one to a crystal that really has none."], "caution": "Some of these results are doubtful; see the notes after them.", "structure": {"cell": {"a": 8.4, "b": 10.642, "c": 12.867, "beta": 95.97}, "sites": [["Cs", "4a", 0, 0, 0], ["In", "4e", 0, 0.2708, 0.25], ["Nb", "4e", 0, 0.6561, 0.25], ["Cl", "8f", 0.1486, 0.4882, 0.3464], ["Cl", "8f", 0.1717, 0.3358, 0.6133], ["Cl", "8f", 0.1814, 0.1924, 0.8435]], "relaxed_in": "r²SCAN+rVV10", "starting_structure": "a calculated one from the Alexandria database"}, "values": {"electron_mass_mₑ": 5.8, "electron_masses_by_direction_mₑ": {"at 4° from the normal to the bc plane": 2.5, "at 4° from c": 12, "along b": 25}, "electron_density_of_states_mass_mₑ": 6.1, "effective_density_of_conduction_states_at_300_K_per_cm3": 3.7e+20, "conduction_bottom_at": "near k = (0.46, 0, −0.2)", "distance_to_the_next_conduction_band_of_its_spin_eV": 0.0, "distance_to_the_conduction_bottom_of_the_other_spin_eV": 0.47, "hole_mass_mₑ": 5.1, "hole_masses_by_direction_mₑ": {"along b": 2.5, "normal to the bc plane": 6.2, "along c": 41}, "hole_density_of_states_mass_mₑ": 4.5, "effective_density_of_valence_states_at_300_K_per_cm3": 2.4e+20, "valence_top_at": "zone-boundary point k = (0, 1, 0)", "distance_to_the_next_valence_band_of_its_spin_eV": 0.0, "distance_to_the_valence_top_of_the_other_spin_eV": 1.27}, "ground_state": {"method": "r²SCAN+rVV10", "program": "dft", "energy_above_hull_meV_per_atom": 119, "magnetic_order": "ferromagnetic", "kind_of_order_is_decided_in_this_method": false}, "notes_on_the_results": {"notes": ["Two bands of one spin meet at the valence top, to within 5 meV.", "The gap of these bands, 0.43 eV, is well under HSE06's, 1.48, so their edges may be other states than the real ones, or have other shapes.", "The remaining notes are on the crystal's structure and ground state.", "The crystal's relaxation moved far from the starting structure.", "The crystal's relaxation began in space group P-31c with 18 atoms in the primitive cell, and didn't keep that symmetry.", "The magnetic order is undecided, since the lowest states are too close to rank with confidence."], "on_the_method": {"known_error": "We have no test on magnets or on bands as narrow as its electrons' and holes', whose masses depend strongly on the functional, and whose real carriers often hop as small polarons."}}, "run_times": {"this_property": ["r²SCAN+rVV10 single point with band energies, 6 runs (18 atoms, 72 k-points, spin-polarised): from 14 s (bands at 2 k-points) to 2.5 min (bands at 320 k-points) on 16 vCPUs, summing to 6.3 min.", "BoltzTraP2, band interpolation and Boltzmann transport (18 atoms, 8 bands, 493 irreducible k-points): 5 s on 4 vCPUs (Intel Xeon).", "Together these used 1.7 vCPU-hours."]}}